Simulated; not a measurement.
{"formula": "MgCd", "space_group": "Pmma", "property": "surface energy and work function", "of": {"face": "(0 0 1)", "termination": "Cd, with Mg at 0.72 Å beneath it as cut"}, "method": {"name": "r²SCAN on a slab", "program": "dft", "known_error": "In our r²SCAN tests, work functions were 0.2 eV too low on average and up to 0.7 (37 faces of 16 crystals), and five elements' mean surface energies within 21% of measurement; compounds' are untested."}, "notes": ["The surface stress is rough: in our test on one face of a metal, it went from 0.8 to 1.9 N/m with the mesh and the thickness.", "The cut breaks 25.1 Mg–Cd (3.06 Å) and 12.6 Cd–Cd (3.11 Å) bonds per nm², for the two new faces together.", "The slab is bare and stoichiometric. A learned potential (PET-OMat) chose its cut and starting positions, from which r²SCAN relaxed it. A reconstruction may have been missed, and no other thickness was tried."], "caution": "The crystal's structure or ground state is in some doubt; see the notes after the results.", "values": {"surface_energy_J_per_m2": 0.64, "work_function_eV": 3.95, "tensile_surface_stress_averaged_over_directions_N_per_m": 0.3, "outer_atoms_move_out_from_slab_middle_A": {"Cd": -0.21}}, "structure": {"cell": {"a": 4.953, "b": 3.213, "c": 5.248}, "sites": [["Mg", "2e", 0.25, 0, 0.1828], ["Cd", "2f", 0.25, 0.5, 0.6796]], "relaxed_in": "r²SCAN", "starting_structure": "a measured one from the Crystallography Open Database", "slab": {"atoms": 12, "thickness_A": 15.7, "surface_cell": {"a": 3.21, "b": 4.95, "gamma": 90.0}}}, "ground_state": {"method": "r²SCAN", "program": "dft", "energy_above_hull_meV_per_atom": 0, "magnetic_order": "none"}, "notes_on_the_results": {"notes": ["Another cut of this face gives 0.63 J/m².", "The remaining notes are on the crystal's structure and ground state.", "Only estimates put some other structures of this formula higher, so one may still be lower. They rest on stored DFT results in the DFT code's r²SCAN."]}, "run_times": {"this_property": ["The learned potential PET-OMat, first guess at the structure, which DFT may not use (4 atoms): 11 s on 4 vCPUs (Intel Xeon).", "The learned potential PET-OMat, screening and relaxations of candidate slabs, 3 runs (at most 112 atoms): from 26 s (1 face) to 74 s (12 faces) on 16 vCPUs, summing to 2.2 min.", "r²SCAN relaxation in a fixed cell (12 atoms, 84 k-points, cell with vacuum, 4 steps): 31 s on 4 vCPUs (Intel Xeon 6975P-C).", "r²SCAN single point, 3 runs: from 12 s (4 atoms, 2,618 k-points) to 54 s (12 atoms, 187 k-points, cell with vacuum) on 4 vCPUs (Intel Xeon), summing to 92 s.", "r²SCAN relaxation in a fixed cell, 4 runs (cell with vacuum): from 17 s (12 atoms, 96 k-points, 5 steps) to 22 s (12 atoms, 96 k-points, 4 steps) on 16 vCPUs, summing to 75 s.", "r²SCAN single point, 4 runs (cell with vacuum): from 13 s (12 atoms, 187 k-points) to 30 s (16 atoms, 136 k-points) on 16 vCPUs (AMD EPYC), summing to 80 s.", "r²SCAN single point (4 atoms, 2,448 k-points): 34 s on 4 vCPUs (AMD EPYC).", "Together these used 89 vCPU-minutes.", "These runs were for 5 cuts of its faces together."]}}